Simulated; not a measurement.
{"formula": "NaBr", "space_group": "Fm-3m", "property": "the optical frequencies, with the atoms that move in each", "method": {"name": "lattice dynamics at Γ, starting from the crystal as relaxed in r²SCANh", "program": "our DFT code", "run_in": "r²SCANh", "as_run": ["Our DFT code calculated the vibrations at Γ by perturbation theory in r²SCANh, for the relaxed crystal."], "in_general": "The harmonic frequencies at the zone centre of the primitive cell are calculated in the ground state's own method and magnetic order, for a metal or an insulator. They leave out the longitudinal shift, anharmonicity and the rest of the zone, so they can't show that a crystal is stable. Against 15 or more crystals' measurements, r²SCAN's and HSE06's highest frequency was typically 2 or 3% off, more if soft. Our DFT code gives the force constants, or VASP the forces on displaced atoms, from which our own scripts take them. The scripts impose the crystal's symmetry and the acoustic sum rule, and find the modes."}, "notes": ["Our DFT code calculated the vibrations at Γ by perturbation theory in r²SCANh, for the relaxed crystal."], "values": {"lowest_optical_vibration_at_Γ_in_cm⁻¹": 138, "highest_vibration_at_Γ_without_the_longitudinal_shift_in_cm⁻¹": 138}, "structure": {"cell": {"a": 5.95}, "sites": [["Na", "4a", 0, 0, 0], ["Br", "4b", 0.5, 0.5, 0.5]], "relaxed_in": "r²SCANh", "starting_structure": "a measured one from the Crystallography Open Database"}, "notes_on_the_results": {"notes": ["Optical vibrations at Γ in cm⁻¹: 138 (×3). Its kinetic energy is 78% Na and 22% Br. In a polar crystal these are the transverse frequencies.", "Each element's frequency in cm⁻¹, if one of its atoms moved in every primitive cell, all in step, with the other atoms held, as a root mean square over sites and directions: Na 122 and Br 65. The root mean square of all the frequencies at Γ, with the three acoustic ones as zero, is 98 cm⁻¹."]}, "run_times": {"this_calculation": ["Our DFT code, r²SCANh DFPT Γ-point phonons with their ground state (2 atoms, 6×6×6 k-mesh): 15 s on 16 vCPUs (Intel Xeon)."]}}